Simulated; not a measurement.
{"formula": "LaLuO3", "space_group": "Pnma", "property": "dielectric response", "method": {"name": "r²SCAN perturbation theory, at 0 K", "program": "dft", "known_error": "In our tests against measurements, in r²SCAN, electronic permittivities of main-group and closed-shell compounds were typically 4% too high (65 crystals), and static ones from 20 to 40 were 16% off (20, mostly measured at room temperature)."}, "notes": ["The indices and the reflectance, at normal incidence, hold well below the gap and above the vibrations, and the polarisability is by Clausius and Mossotti's relation. A single permittivity is a mean over directions, and the single index and the reflectance follow from the mean electronic permittivity. The principal indices are listed lowest first, and the birefringence is their spread.", "Tensors have x along a and y in the plane of a and b, and a Born tensor is that of the atom at its site's listed position, with a row for each direction of the field. An element's sites are numbered in the structure's order.", "The listed frequencies are harmonic, at Γ and transverse, with each degenerate set given once. Stability away from Γ wasn't calculated.", "The remaining notes are on the crystal's structure and ground state.", "The gap in r²SCAN is typically 20 to 30% too narrow, by our tests."], "structure": {"cell": {"a": 6.007, "b": 8.373, "c": 5.819}, "sites": [["La", "4c", 0.049, 0.25, 0.4856], ["Lu", "4a", 0, 0, 0], ["O", "4c", 0.4496, 0.25, 0.6199], ["O", "8d", 0.1964, 0.5637, 0.6947]], "relaxed_in": "r²SCAN", "starting_structure": "a calculated one from the Materials Project"}, "values": {"static_permittivity": 32.3, "electronic_permittivity": 4.37, "ionic_permittivity": 28.0, "refractive_index": 2.09, "principal_refractive_indices": [2.059, 2.096, 2.113], "birefringence": 0.053, "reflectance_below_the_gap": 0.124, "electronic_polarisability_Å3_per_formula_unit": 9.24, "static_permittivity_tensor": [[27.2, 0, 0], [0, 39.0, 0], [0, 0, 30.9]], "electronic_permittivity_tensor": [[4.4, 0, 0], [0, 4.24, 0], [0, 0, 4.46]], "born_charges_e": [{"site": "La", "mean": 4.15, "tensor": [[4.23, 0, 0.15], [0, 3.81, 0], [0.36, 0, 4.4]]}, {"site": "Lu", "mean": 3.8, "tensor": [[3.81, -0.17, 0.2], [-0.1, 3.76, 0.23], [0.08, 0.05, 3.84]]}, {"site": "O1", "mean": -2.68, "tensor": [[-2.3, 0, -0.43], [0, -2.91, 0], [-0.47, 0, -2.85]]}, {"site": "O2", "mean": -2.63, "tensor": [[-2.87, 0.25, 0.27], [0.32, -2.33, 0.11], [0.25, 0.1, -2.7]]}], "infrared_active_frequencies_cm-1": [76, 82, 85, 111, 125, 136, 144, 156, 165, 195, 198, 208, 217, 223, 244, 291, 299, 320, 339, 436, 441, 441, 449, 470, 488], "permittivity_that_each_adds": [0.78, 5.87, 0.59, 1.75, 3.36, 1.82, 0.21, 0.48, 1.18, 0.84, 1.69, 0.62, 0.95, 3.43, 0.04, 0.0, 1.76, 1.62, 0.26, 0.07, 0.1, 0.02, 0.35, 0.07, 0.1], "other_optical_frequencies_cm-1": [76, 101, 103, 106, 112, 112, 117, 118, 146, 161, 172, 178, 207, 241, 260, 264, 296, 318, 351, 370, 387, 390, 403, 412, 460, 476, 491, 496, 500, 581, 628, 633], "highest_polar_longitudinal_frequency_cm-1": 599}, "measured": ["Measured: static permittivity 22 (perovskite, single crystal)."], "ground_state": {"method": "r²SCAN", "program": "dft", "energy_above_hull_meV_per_atom": 0, "magnetic_order": "none"}, "notes_on_the_results": {"notes": ["Of the 28.0 that the ions add to the mean permittivity, 5.87 comes from the vibration at 82 cm⁻¹ (kinetic energy 44% Lu, 43% O and 13% La), 3.43 from that at 223 cm⁻¹ (73% O and 17% Lu) and 3.36 from that at 125 cm⁻¹ (43% La, 31% Lu and 25% O). The lowest vibration that adds 0.1 or more is at 76 cm⁻¹ (51% La and 42% Lu), and adds 0.78. The polar vibrations' mean frequency, weighted by what each adds and taken over inverse squares, is 123 cm⁻¹.", "The lowest optical vibration's kinetic energy is 45% Lu, 32% La and 23% O, and the highest one's 100% O.", "The structure's symmetry forbids piezoelectricity."]}, "run_times": {"this_property": ["r²SCAN DFPT Γ-point phonons, permittivity and Born charges with their ground state (20 atoms, 36 k-points, 144-point k-mesh for the field's response in a reduced basis): 18 min on 16 vCPUs (Intel Xeon)."]}}